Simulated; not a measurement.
{"fragment": "MoOCl3", "formula": "MoOCl3", "covered_by": "NH*, 12 in the cell, or 10.7 a nm²", "face": "Mo(110)", "about": "Part of a network of reactions for the thermal atomic layer deposition of Mo on itself. The slab was cut from the crystal at rev-vdW-DF2's lattice (a = 3.149 Å), and is 6.7 Å thick, with its lowest 50% of atoms held. In rev-vdW-DF2's tests of this slab with Cl, CO and an adatom, a finer k-mesh than the energies' moved an energy of adsorption by up to 0.03 eV (1.5%), a wider cell (where the site was the same) by 0.02 eV (0.8%), and more held layers by 0.02 eV (0.9%), where the percentages are of those energies' mean size. ", "method": "Plane-wave PAW DFT in our DFT code. rev-vdW-DF2 made the structures and vibrations, from starts that learned potentials proposed, and r²SCAN+rVV10, optB88-vdW and RPBE are single points on those structures. optB88-vdW is close kin to rev-vdW-DF2, so their agreement shows little. RPBE has no dispersion, so it binds large fragments too weakly, to the slab and to each other. A star marks what is adsorbed. Energies are electronic, with no zero-point energy unless they say so. PET-MAD ran with D3 dispersion. The slab is Mo64, with its lowest 32 atoms held, in a cell of 1.12 nm² by 27.5 Å, with a dipole correction. Its k-mesh is 2×2 shifted for structures and 3×3 for energies, which are extrapolated from a Gaussian smearing of 0.2 eV. Each energy had a search for lower electronic states. rev-vdW-DF2's also tested for a magnet, and the other methods have spin only where it found one. In a bond or a structure the slab's atoms are marked (s) and the layer's (l), and z is from the slab's highest atom under the layer alone. Atoms count as bonded within 1.22 times the sum of their covalent radii plus 0.1 Å, and hollows of different stacking aren't told apart. Wavenumbers are with the slab held still, so by the reduced mass the stretch of a bond to one of its atoms is too low, by up to about half where that atom is much the lighter. The layer is held still too, so the stretch of a heavy atom's bond to one of its light atoms can be several times too low. The layer's copies are spectators, and whatever the equation names is added to them. Every structure has that same count, which stay whole on the slab but are arranged anew, and its energy is taken against the layer alone, as its own search arranged it, which needn't be the lowest way. What is added can squeeze the spectators into the rest of a small cell, which can cost more than on a wide face at this coverage. Only a metal atom that is added, bare or in a complex, may bond to spectators, and not if one of its ligands is their like. Any other bond to one counts as another species, and so as another step. Whether such a layer would form, or last at a process's temperature, isn't tested here.", "the_layer_alone_in_rev-vdW-DF2": {"copies_by_their_bonds": {"N to 3 Mo": 8, "N to 4 Mo": 4}}, "known_errors": ["Against 9 binding energies of H, O and small molecules on Ru, Rh and Ir, derived from measurements, the mean absolute error was 0.33 eV (29% of the mean size) in rev-vdW-DF2, 0.49 (43%) in r²SCAN+rVV10, 0.33 (29%) in optB88-vdW and 0.29 (25%) in RPBE. In rev-vdW-DF2, all of them were too strong. RPBE's error is mostly that of NH₃ and two alkanes, which it binds too weakly or not at all. In rev-vdW-DF2, 7 differences between them of over 0.2 eV (0.61 on average) were 25% off, and 100% had the right sign. So rev-vdW-DF2 missed our pass mark (0.2 eV and 25%, with differences under 50% off and 85% right in sign). Trends between faces are barely tested. No measured case had a halogen, a precursor or a large ligand, or was on Mo or a compound.", "In all 26 whole reactions that were checked against tabulated enthalpies (of metal halides, carbonyls and RuO₄), all four methods put the way from the gaseous precursor to the film too far uphill, by a mean 1.6 to 1.9 eV a molecule (47% to 57% of the mean size). Their spread doesn't show this error, and how it's shared among the steps is unknown.", "That check is of clean faces. Among spectators only two values were checked, water's binding among O on Ru and CO's barrier to burning among O on Rh (with 0.44 of a layer, against the measured 0.5), and the mean absolute error was 0.18 eV (20% of the mean size) in rev-vdW-DF2, 0.33 (37%) in r²SCAN+rVV10, 0.18 (21%) in optB88-vdW and 0.27 (30%) in RPBE. These are too few for a pass.", "A lower arrangement may exist. A fragment that is no step's reactant has seldom had such a start.", "Of 161 random states and tops on covered faces, a search twice as long from another seed found one lower by over 0.1 eV for 29 (18%), by 1.12 eV at most, and only a higher one for 25. It found one for 1 of the 2 that had none.", "In 14 random cases with no spin in the narrower cells, VASP's r²SCAN+rVV10 gave the saddles' heights over their two ends within 0.008 eV of this program's on average (1.0% of their mean size), and 0.04 eV at worst."], "search": "The learned potential PET-MAD relaxed 56 starts, and then 32 changes to the lowest. The starts brought the free molecule down onto the layer or into a hole in it, or took its poses from the clean face, so a lower form may lie behind a barrier. Some were set aside, as two spectators came within bonding distance (8 starts); it broke up (4 starts); a spectator broke up (1 start). Another learned potential relaxed the lowest again. DFT relaxed 5 of the proposed structures.", "reaction": "MoOCl3(g) → MoOCl3*", "its_energy_eV": {"covered": {"rev-vdW-DF2": -2.87, "r²SCAN+rVV10": -3.17, "optB88-vdW": -2.83, "RPBE": -0.46, "range": "2.71 eV, 116% of their mean size (0.34 eV without RPBE)", "signs": "agree"}, "clean": {"rev-vdW-DF2": -5.36, "r²SCAN+rVV10": -5.81, "optB88-vdW": -5.28, "RPBE": -3.18}}, "rise_from_the_clean_face_eV": {"rev-vdW-DF2": 2.5, "r²SCAN+rVV10": 2.64, "optB88-vdW": 2.45, "RPBE": 2.72, "range": "0.27 eV, 10% of their mean size (0.19 eV without RPBE)", "signs": "agree"}, "entrance": "PET-MAD pressed the molecule through the layer onto the slab and lifted it off in several ways, and DFT relaxed only the highest point of the lowest one or two, with the height of its centre held and springs that keep its bonds from stretching far, which can raise it. A point whose layer then moved by over 0.8 Å is passed over, so the easiest way in may be lower. It lay 4.4 Å from the slab, and at -1.10 eV against the free molecule in rev-vdW-DF2. So no clear barrier over the gas was seen, but the potential may hide one further in.", "in_rev-vdW-DF2": {"bonded": "Mo to 3 Mo; Cl to 3 Mo; O to 3 Mo", "bonded_on_the_clean_face": "Mo to 4 Mo; Cl to 3 Mo; Cl to 2 Mo (×2); O to 3 Mo", "bonds_to_the_slab_Å": {"Mo1–Mo(s)": [2.59, 2.6, 3.06], "Cl3–Mo(s)": [2.6, 2.68, 2.79], "O5–Mo(s)": [2.02, 2.13, 2.15]}, "own_bonds_Å": {"Mo1–Cl2": 2.37, "Mo1–Cl3": 2.58, "Mo1–Cl4": 2.35, "Mo1–O5": 2.06}, "bader_charge_e": -1.73, "bader_charges_e": {"Mo1": 1.07, "Cl2": -0.6, "Cl3": -0.54, "Cl4": -0.58, "O5": -1.08}, "work_function_eV": {"the_layer_alone": 2.9, "with_it": 4.19}, "wavenumbers_cm-1": "52 70 94 125 128 141 150 175 184 230 311 322 404 519 533", "to_the_nearest_spectators_Å": ["Cl2–H(l) 2.42", "O5–N(l) 2.65", "Cl4–H(l) 2.66"], "structure_Å": "Mo1 0.00 0.00 2.10; Cl2 -1.19 -1.34 3.64; Cl3 -2.00 1.63 2.06; Cl4 1.96 -0.34 3.36; O5 0.61 1.77 1.24; Mo(s) 0.40 -1.61 0.09; Mo(s) -0.81 0.99 -0.16; Mo(s) 1.89 0.97 -0.11; Mo(s) -3.54 0.91 -0.02; Mo(s) -1.98 3.52 0.00; Mo(s) 0.73 3.50 0.00; H(l) -0.91 -3.09 2.01; N(l) 3.26 1.83 1.18; H(l) 4.39 -0.49 2.29"}, "doubts": ["Some of these results are doubtful; see the notes after them."], "notes_on_the_results": {"doubts": ["On PET-MAD 6 of 56 starts of MoOCl3* broke up, so it may split where it reaches the slab, as most of those starts put it in a ready hole in the layer. Its state is only the lowest that stayed whole.", "In rev-vdW-DF2 1 of 5 starts of MoOCl3* on the clean face didn't stay as they were. The lowest of those became MoOCl2* + Cl*, 0.23 eV below the given state, which may be short-lived.", "On PET-MAD 60 of 64 starts of MoOCl3* on the clean face broke up, so it may split as it lands. Its state is only the lowest that stayed whole."]}, "run_times": ["a search for a fragment's layers with the learned potential PET-MAD (100 atoms): 1,037 s on 16 vCPUs (AMD EPYC).", "anneals by molecular dynamics, and relaxations with a learned potential, and not DFT (88 atoms): 86 s on one shared H100.", "relaxations with a learned potential, and not DFT, 2 runs (88 to 93 atoms): 1 to 3 s each on one shared H100.", "rev-vdW-DF2 relaxation of a slab in our DFT code, 10 runs (88 to 93 atoms): 40 to 588 s each on 16 vCPUs (AMD EPYC, Intel Xeon).", "rev-vdW-DF2 single point on a slab in our DFT code, with a search for lower electronic states, 6 runs (88 to 93 atoms): 24 to 1,385 s each on 16 vCPUs (AMD EPYC, Intel Xeon).", "a search for a fragment's poses with the learned potential PET-MAD (69 atoms): 358 s on 16 vCPUs (AMD EPYC).", "a search for a fragment's poses among spectators with the learned potential PET-MAD (93 atoms): 1,063 s on 16 vCPUs (Intel Xeon).", "r²SCAN+rVV10 single point on a slab in our DFT code, with a search for lower electronic states, 3 runs (88 to 93 atoms): 205 to 805 s each on 16 vCPUs (AMD EPYC, Intel Xeon).", "optB88-vdW single point on a slab in our DFT code, with a search for lower electronic states, 3 runs (88 to 93 atoms): 51 to 473 s each on 16 vCPUs (AMD EPYC).", "RPBE single point on a slab in our DFT code, with a search for lower electronic states, 3 runs (88 to 93 atoms): 45 to 482 s each on 16 vCPUs (AMD EPYC).", "rev-vdW-DF2 force constants of an adsorbate by finite differences in our DFT code (93 atoms): 528 s on 16 vCPUs (AMD EPYC).", "rev-vdW-DF2 relaxation with a molecule's height held in our DFT code, with the learned potential PET-MAD choosing the steps, 2 runs (93 atoms): 362 to 441 s each on 16 vCPUs (AMD EPYC)."]}